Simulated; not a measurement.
{"series": "Capture at the (+1/0) level of La_Al in α-Al₂O₃, alone and with a neighbouring defect", "what_changes": "the neighbour", "about": "These values are gathered from the members' own records, and the series may have further members that aren't given here. A pair of members is compared in the methods that have both. The methods disagree on it if two put it in opposite orders, each by more than any stated margin, and it's otherwise too close to tell if one is within that margin. Signs are counted likewise. A percentage is null where the mean size is within the margin. Agreement between methods doesn't show that they're right.", "quantities": [{"quantity": "the level above the valence band, in eV", "methods_and_checks": ["DFT, in supercells of 120 to 224 sites, with the screened hybrid HSE06, r²SCAN with 1/ε∞ of exact exchange (DD-r²SCAN), the middle-range hybrid HISS and plain r²SCAN. Each has its own band edges and its own curves, along the line between the two charges' minima. A small v is a vacancy. HSE06's levels passed their lab check, missing 55 measured ones, mostly in Si, Ge and GaN, by 0.13 eV on average (10% of the gap), while HISS's and r²SCAN's failed it. HSE06's differences within a host missed by 0.14 eV, nearly their own mean size, its only three in oxides were about 0.4 eV too shallow, and no gate oxide or silicon nitride was checked."], "members": [{"member": "La_Al", "note": "Its own record has further notes.", "HSE06": 0.79, "DD-r²SCAN": 1.74, "HISS": 1.21, "r²SCAN": 0.3}, {"member": "La_Al–v_O", "HSE06": 4.69, "DD-r²SCAN": 5.91, "HISS": 5.43, "r²SCAN": 4.01}, {"member": "C_O–La_Al", "note": "+1 is never the stable charge. Its own record has further notes. In C_O–La_Al(+1), C has left its site.", "HSE06": 3.37, "DD-r²SCAN": 4.52, "HISS": 4.04, "r²SCAN": 2.6}, {"member": "La_Al–O_i", "HSE06": 1.41, "DD-r²SCAN": 2.36, "HISS": 1.87, "r²SCAN": 0.78}, {"member": "La_Al–Mg_Al", "note": "Its own record has further notes. The search for starts, in HSE06 or r²SCAN, met a state well under its own lowest La_Al–Mg_Al(+1), at this charge or another, in which the host had rearranged further or another defect had formed. That state wasn't taken as a start.", "HSE06": 0.67, "DD-r²SCAN": 1.66, "HISS": 1.12, "r²SCAN": 0.13}, {"member": "Ca_Al–La_Al", "note": "Its own record has further notes. The search for starts, in HSE06 or r²SCAN, met a state well under its own lowest Ca_Al–La_Al(+1), at this charge or another, in which the host had rearranged further or another defect had formed. That state wasn't taken as a start.", "HSE06": 0.73, "DD-r²SCAN": 1.72, "HISS": 1.18}, {"member": "La_Al–Zn_Al", "note": "Its own record has further notes. The search for starts, in HSE06 or r²SCAN, met a state well under its own lowest La_Al–Zn_Al(+1), at this charge or another, in which the host had rearranged further or another defect had formed. That state wasn't taken as a start.", "HSE06": 0.7, "HISS": 1.14, "r²SCAN": 0.21}, {"member": "Ga_Al–La_Al", "HSE06": 0.84, "DD-r²SCAN": 1.82, "HISS": 1.29}, {"member": "Ge_Al–La_Al", "note": "0 is never the stable charge. Its own record has further notes.", "HSE06": 6.18, "DD-r²SCAN": 7.41, "HISS": 7.0, "r²SCAN": 5.33}, {"member": "La_Al–Y_Al", "HSE06": 0.95, "DD-r²SCAN": 1.88, "HISS": 1.34}, {"member": "La_Al–Zr_Al", "HSE06": 6.12, "DD-r²SCAN": 7.12, "HISS": 6.74, "r²SCAN": 5.3}, {"member": "La_Al–La_Al", "note": "Its own record has further notes.", "HSE06": 1.07, "DD-r²SCAN": 2.0, "HISS": 1.47, "r²SCAN": 0.56}, {"member": "Hf_Al–La_Al", "HSE06": 6.63, "DD-r²SCAN": 7.67, "HISS": 7.31, "r²SCAN": 5.75}]}, {"quantity": "the mean of the two charges' relaxation energies, in eV", "methods_and_checks": ["DFT, in supercells of 120 to 224 sites, with the screened hybrid HSE06, r²SCAN with 1/ε∞ of exact exchange (DD-r²SCAN), the middle-range hybrid HISS and plain r²SCAN. Each has its own band edges and its own curves, along the line between the two charges' minima. A small v is a vacancy. These missed their lab check: 20 in HSE06, mostly in GaN, were too large by 0.17 eV on average (53% of their mean), as an offset and not a factor, though changes within a host were good to 28%."], "members": [{"member": "La_Al", "note": "Its own record has further notes. r²SCAN's rests on an extended curve.", "HSE06": 1.28, "DD-r²SCAN": 1.63, "HISS": 1.61, "r²SCAN": 0.66}, {"member": "La_Al–v_O", "HSE06": 1.42, "DD-r²SCAN": 1.47, "HISS": 1.49, "r²SCAN": 1.39}, {"member": "C_O–La_Al", "note": "+1 is never the stable charge. Its own record has further notes. In C_O–La_Al(+1), C has left its site.", "HSE06": 1.59, "DD-r²SCAN": 1.7, "r²SCAN": 1.57}, {"member": "La_Al–O_i", "HSE06": 1.41, "DD-r²SCAN": 1.62, "HISS": 1.64, "r²SCAN": 1.07}, {"member": "La_Al–Mg_Al", "note": "Its own record has further notes. HSE06's and r²SCAN's rest on an extended curve.", "HSE06": 1.32, "DD-r²SCAN": 1.66, "HISS": 1.63, "r²SCAN": 0.59}, {"member": "Ca_Al–La_Al", "note": "Its own record has further notes.", "DD-r²SCAN": 1.68, "HISS": 1.65, "r²SCAN": 0.55}, {"member": "La_Al–Zn_Al", "note": "Its own record has further notes. r²SCAN's rests on an extended curve.", "DD-r²SCAN": 1.62, "HISS": 1.59, "r²SCAN": 0.59}, {"member": "Ga_Al–La_Al", "note": "r²SCAN's rests on an extended curve.", "HSE06": 1.3, "DD-r²SCAN": 1.61, "HISS": 1.6, "r²SCAN": 0.73}, {"member": "Ge_Al–La_Al", "note": "0 is never the stable charge. Its own record has further notes. HSE06's and r²SCAN's rest on an extended curve.", "HSE06": 1.98, "DD-r²SCAN": 2.2, "HISS": 2.19, "r²SCAN": 1.89}, {"member": "La_Al–Y_Al", "HSE06": 1.29, "DD-r²SCAN": 1.59, "HISS": 1.58, "r²SCAN": 0.75}, {"member": "La_Al–Zr_Al", "HSE06": 1.26, "DD-r²SCAN": 1.31, "HISS": 1.31, "r²SCAN": 1.23}, {"member": "La_Al–La_Al", "note": "Its own record has further notes.", "HSE06": 1.2, "DD-r²SCAN": 1.49, "HISS": 1.49}, {"member": "Hf_Al–La_Al", "HSE06": 1.31, "DD-r²SCAN": 1.38, "HISS": 1.36}]}, {"quantity": "the classical barrier to capturing an electron, in eV, where the level is in the gap and the curves give one under 2.5", "methods_and_checks": ["DFT, in supercells of 120 to 224 sites, with the screened hybrid HSE06, r²SCAN with 1/ε∞ of exact exchange (DD-r²SCAN), the middle-range hybrid HISS and plain r²SCAN. Each has its own band edges and its own curves, along the line between the two charges' minima. A small v is a vacancy. These missed their lab check: half of 16 in HSE06 were 0.12 to 2.3 eV where the measured activation energy is under 0.09, so a high one doesn't show that the real capture is slow."], "members": [{"member": "La_Al", "note": "Its own record has further notes. HSE06's is over 2.5."}, {"member": "La_Al–v_O"}, {"member": "C_O–La_Al", "note": "+1 is never the stable charge. Its own record has further notes. In C_O–La_Al(+1), C has left its site."}, {"member": "La_Al–O_i", "note": "HSE06's is over 2.5."}, {"member": "La_Al–Mg_Al", "note": "Its own record has further notes. HSE06's is over 2.5."}, {"member": "Ca_Al–La_Al", "note": "Its own record has further notes. HSE06's is over 2.5."}, {"member": "La_Al–Zn_Al", "note": "Its own record has further notes. HSE06's is over 2.5."}, {"member": "Ga_Al–La_Al", "note": "HSE06's is over 2.5."}, {"member": "Ge_Al–La_Al", "note": "0 is never the stable charge. Its own record has further notes. HSE06's, DD-r²SCAN's, HISS's and r²SCAN's rest on an extended curve.", "HSE06": 0.0, "DD-r²SCAN": 0.05, "HISS": 0.01, "r²SCAN": 0.0}, {"member": "La_Al–Y_Al", "note": "HSE06's is over 2.5."}, {"member": "La_Al–Zr_Al", "note": "DD-r²SCAN's and HISS's rest on an extended curve."}, {"member": "La_Al–La_Al", "note": "Its own record has further notes. HSE06's is over 2.5."}, {"member": "Hf_Al–La_Al", "note": "HSE06's, DD-r²SCAN's and r²SCAN's rest on an extended curve.", "HSE06": 0.01, "r²SCAN": 0.01}]}, {"quantity": "the classical barrier to capturing a hole, in eV, where the level is in the gap and the curves give one under 2.5", "methods_and_checks": ["DFT, in supercells of 120 to 224 sites, with the screened hybrid HSE06, r²SCAN with 1/ε∞ of exact exchange (DD-r²SCAN), the middle-range hybrid HISS and plain r²SCAN. Each has its own band edges and its own curves, along the line between the two charges' minima. A small v is a vacancy. These missed their lab check: half of 16 in HSE06 were 0.12 to 2.3 eV where the measured activation energy is under 0.09, so a high one doesn't show that the real capture is slow."], "members": [{"member": "La_Al", "note": "Its own record has further notes. HSE06's, DD-r²SCAN's, HISS's and r²SCAN's rest on an extended curve.", "HSE06": 0.02, "DD-r²SCAN": 0.02, "HISS": 0.01, "r²SCAN": 0.04}, {"member": "La_Al–v_O"}, {"member": "C_O–La_Al", "note": "+1 is never the stable charge. Its own record has further notes. In C_O–La_Al(+1), C has left its site. HSE06's, DD-r²SCAN's and HISS's rest on an extended curve."}, {"member": "La_Al–O_i", "note": "HSE06's, DD-r²SCAN's and HISS's rest on an extended curve.", "HSE06": 0.01, "HISS": 0.02, "r²SCAN": 0.0}, {"member": "La_Al–Mg_Al", "note": "Its own record has further notes. HSE06's, DD-r²SCAN's and HISS's rest on an extended curve.", "HSE06": 0.05, "DD-r²SCAN": 0.0, "HISS": 0.03, "r²SCAN": 0.09}, {"member": "Ca_Al–La_Al", "note": "Its own record has further notes. HSE06's, DD-r²SCAN's and HISS's rest on an extended curve.", "HSE06": 0.07, "DD-r²SCAN": 0.01, "HISS": 0.02, "r²SCAN": 0.07}, {"member": "La_Al–Zn_Al", "note": "Its own record has further notes. HSE06's, DD-r²SCAN's, HISS's and r²SCAN's rest on an extended curve.", "HSE06": 0.04, "DD-r²SCAN": 0.01, "HISS": 0.02, "r²SCAN": 0.05}, {"member": "Ga_Al–La_Al", "note": "DD-r²SCAN's, HISS's and r²SCAN's rest on an extended curve.", "HSE06": 0.01, "DD-r²SCAN": 0.02, "HISS": 0.01, "r²SCAN": 0.05}, {"member": "Ge_Al–La_Al", "note": "0 is never the stable charge. Its own record has further notes. HSE06's is over 2.5."}, {"member": "La_Al–Y_Al", "note": "DD-r²SCAN's and HISS's rest on an extended curve.", "HSE06": 0.0, "HISS": 0.0, "r²SCAN": 0.02}, {"member": "La_Al–Zr_Al", "note": "HSE06's is over 2.5."}, {"member": "La_Al–La_Al", "note": "Its own record has further notes. HSE06's, DD-r²SCAN's and HISS's rest on an extended curve.", "HSE06": 0.01, "HISS": 0.02, "r²SCAN": 0.0}, {"member": "Hf_Al–La_Al", "note": "HSE06's is over 2.5."}]}]}